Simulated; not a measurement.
{"step": "MoO(OH)* + H* → MoO* + H2O*", "face": "Mo₅Si₃(110)", "about": "Part of a network of reactions for the thermal atomic layer deposition of Mo5Si3 on itself. The slab was cut from the crystal at rev-vdW-DF2's lattice (a = 9.661, c = 4.905 Å), and is 6.8 Å thick, with its lowest 39% of atoms held and Si outermost. In rev-vdW-DF2 it had the lowest surface energy of 18 endings of 3 low-index faces that aren't polar, each in its smallest cell, at chemical potentials midway between those of the film's equilibria with its two neighbouring solids. In rev-vdW-DF2's tests of this slab with Cl, CO and an adatom, a finer k-mesh than the energies' moved an energy of adsorption by up to 0.01 eV (0.7%), a wider cell (where the site was the same) by 0.010 eV (0.5%), and more held layers by 0.11 eV (5.8%), where the percentages are of those energies' mean size.", "method": "Plane-wave PAW DFT in our DFT code. rev-vdW-DF2 made the structures and vibrations, from starts that learned potentials proposed, and r²SCAN+rVV10, optB88-vdW and RPBE are single points on those structures. optB88-vdW is close kin to rev-vdW-DF2, so their agreement shows little, and RPBE has no dispersion, so it binds large fragments too weakly. A star marks what is adsorbed. Each fragment is alone in its cell on a clean face, where a film that grows is crowded and rough. Energies are electronic, with no zero-point energy unless they say so. The slab is Mo30Si24, with its lowest 21 atoms held, in a cell of 1.01 nm² by 22.5 Å, with a dipole correction. Its k-mesh is 2×2 shifted for structures and 3×3 for energies, which are extrapolated from a Gaussian smearing of 0.2 eV. Each energy had a search for lower electronic states. rev-vdW-DF2's also tested for a magnet, and the other methods have spin only where it found one. Wavenumbers are with the slab held still, so by the reduced mass the stretch of a bond to one of its atoms is too low, by up to about half where that atom is much the lighter. Reactants and products are each at their lowest found, and apart, from runs that aren't among those timed here. Atoms count as bonded within 1.22 times the sum of their covalent radii plus 0.1 Å, and hollows of different stacking aren't told apart.", "search": "The learned potential PET-MAD began 36 scans and 80 guesses with the bonds half made, and refined the lowest, which it also tried at 24 other places. Another learned potential climbed from 32 copies of the lowest tops. DFT tried 3 of the lowest paths, and a lower one may exist. Moves between sites and conformers are taken to be faster than the step. One calculator jumped between all these structures, which is the likely cause of any warning on its trajectory's energy.", "known_errors": ["Against 15 barriers of small molecules on Ru, Rh, Ir and NiAl, derived from measurements (three are those of functionals that match molecular beams, one of them RPBE), the mean absolute error was 0.41 eV (46% of the mean size) in rev-vdW-DF2, 0.50 (55%) in r²SCAN+rVV10, 0.35 (39%) in optB88-vdW and 0.16 (18%) in RPBE. On average rev-vdW-DF2 put the 7 from the gas 0.56 eV (77%) too low, the 5 splittings on the surface 0.29 eV (31%) too low and the 3 recombinations 0.28 eV (22%) too high. In rev-vdW-DF2, 29 differences between them of over 0.2 eV (0.87 on average) were 58% off, and 86% had the right sign. So rev-vdW-DF2 missed our pass mark (0.2 eV and 25%, with differences under 50% off and 85% right in sign). RPBE met it. Trends between faces are barely tested. No measured case had a halogen, a precursor or a large ligand, or was on Mo or a silicide.", "In all 26 whole reactions that were checked against tabulated enthalpies (of metal halides, carbonyls and RuO₄), all four methods put the way from the gaseous precursor to the film too far uphill, by a mean 1.6 to 1.9 eV a molecule (47% to 57% of the mean size). Their spread doesn't show this error, and how it's shared among the steps is unknown.", "A random 162 steps were searched again on PET-MAD alone, about three times as hard and from another seed. In rev-vdW-DF2 its top was over 0.1 eV lower (about 14% of a typical barrier) in 24, and that much higher in 11. Only 10 of the lower ones were converged saddles that lead to the products, and those were at most 0.5 eV lower.", "As a test of the program alone, VASP made r²SCAN+rVV10 single points on the same structures for 1099 steps of smaller fragments without spin. Its barriers differed from our DFT code's by a mean 0.004 eV (0.6% of their mean size), and by at most 0.03."], "outcome": "The top is a saddle that was converged on DFT's forces, with a negative curvature along its mode. DFT relaxations from its two sides gave the structures before and after it. Those could stop at 0.05 eV/Å, so either may be a shelf and no true minimum. It's the highest point of a path of several stages, not all of which DFT followed.", "top_above_the_reactants_eV": {"rev-vdW-DF2": 1.87, "r²SCAN+rVV10": 2.02, "optB88-vdW": 1.88, "RPBE": 1.98, "range": "0.15 eV, 8% of their mean size (0.15 eV without RPBE)"}, "reaction_energy_eV": {"rev-vdW-DF2": 1.29, "r²SCAN+rVV10": 1.4, "optB88-vdW": 1.32, "RPBE": 1.02, "range": "0.38 eV, 30% of their mean size (0.11 eV without RPBE)", "signs": "agree"}, "rates": {"about": "By transition-state theory, at kT/h over the highest in free energy of the top and the two sides, with no tunnelling, diffusion or count of equivalent paths. Where two fragments meet, a constant is per site, and is to be multiplied by both coverages. The adsorbate's atoms vibrate harmonically on a rigid slab, with imaginary modes and those under 50 cm⁻¹ raised to that, which understates the entropy of what is loosely bound.", "°C": [200, 300, 400], "forward": {"rev-vdW-DF2_zero_point_change_to_the_top_eV": -0.05, "rev-vdW-DF2_prefactor_over_the_top_at_300_°C_per_s": "1.9e+12", "log10_rate_constant_per_s": {"rev-vdW-DF2": [-7.1, -3.7, -1.3], "r²SCAN+rVV10": [-8.8, -5.1, -2.5], "optB88-vdW": [-7.3, -3.8, -1.4], "RPBE": [-8.3, -4.7, -2.2], "range": [1.7, 1.4, 1.2], "range_without_RPBE": [1.7, 1.4, 1.2]}}, "backward": {"rev-vdW-DF2_zero_point_change_to_the_top_eV": -0.17, "rev-vdW-DF2_prefactor_over_the_top_at_300_°C_per_s": "2.1e+11", "log10_rate_constant_per_s": {"rev-vdW-DF2": [7.0, 7.7, 8.2], "r²SCAN+rVV10": [6.5, 7.4, 8.0], "optB88-vdW": [7.2, 7.9, 8.4], "RPBE": [2.9, 4.3, 5.4], "range": [4.3, 3.6, 3.0], "range_without_RPBE": [0.7, 0.5, 0.4]}}}, "in_rev-vdW-DF2": {"apart": {"MoO(OH)*": "Mo to 3 Mo and 3 Si; O to 2 Mo", "H*": "H to 2 Mo", "MoO*": "Mo to 3 Mo and 3 Si", "H2O*": "O to 1 Mo"}, "along_the_path": {"before": {"eV_against_the_top_on_the_structures_mesh": -1.41, "parting_Mo1–O2_Å": 1.89, "forming_O2–H5_Å": 4.94, "bonded": "Mo to 3 Mo and 3 Si; O to 2 Mo; H to 1 Si"}, "top": {"eV_against_the_top_on_the_structures_mesh": 0.0, "parting_Mo1–O2_Å": 2.07, "forming_O2–H5_Å": 1.54, "bonded": "Mo to 3 Mo and 3 Si; O to 2 Mo; H to 1 Si"}, "after": {"eV_against_the_top_on_the_structures_mesh": -1.1, "parting_Mo1–O2_Å": 2.26, "forming_O2–H5_Å": 0.98, "bonded": "Mo to 3 Mo and 3 Si; O to 2 Mo"}}, "at_the_top": {"bonds_to_the_slab_Å": {"Mo1–Si(s)": [2.31, 2.59, 2.9], "Mo1–Mo(s)": [2.57, 3.08, 3.27], "O4–Mo(s)": [2.04, 2.05], "H5–Si(s)": [1.75]}, "own_bonds_Å": {"Mo1–O2": 2.07, "O2–H3": 0.98, "Mo1–O4": 2.04}, "bader_charge_e": -0.8, "bader_charges_e": {"Mo1": 0.74, "O2": -1.06, "H3": 0.54, "O4": -1.0, "H5": -0.03}, "work_function_eV": {"clean": 4.92, "with_it": 4.87}, "d_band_centre_of_the_bonded_atoms_when_clean_eV": -0.35, "largest_move_of_a_slab_atom_Å": 0.37, "wavenumbers_cm-1": "1039i 94 163 179 230 287 346 423 450 489 537 633 774 957 3620", "structure_Å": "Mo1 0.00 0.00 0.71; O2 -0.95 -1.44 1.85; H3 -0.43 -2.25 2.02; O4 -1.94 0.61 0.69; H5 -2.22 -1.97 1.15; Mo(s) 1.36 0.62 -1.99; Si(s) -0.12 -1.41 -1.12; Mo(s) -1.17 1.61 -0.92; Mo(s) -2.86 -0.40 -0.83; Si(s) 2.81 0.45 0.15; Si(s) 1.19 2.22 0.11; Si(s) -3.39 -2.80 0.14"}}, "run_times": ["a search for a fragment's poses with the learned potential PET-MAD (58 atoms): 418 s on 16 vCPUs (AMD EPYC).", "a search for a step's saddles with the learned potential PET-MAD (59 atoms): 3,455 s on 16 vCPUs (AMD EPYC).", "rev-vdW-DF2 search for a saddle and its ends in our DFT code, with the learned potential PET-MAD choosing the steps, 2 runs (59 atoms): 370 to 990 s each on 16 vCPUs (AMD EPYC, Intel Xeon).", "rev-vdW-DF2 relaxation of a slab in our DFT code (54 atoms): 20 s on 16 vCPUs (AMD EPYC).", "rev-vdW-DF2 single point on a slab in our DFT code, with a search for lower electronic states, 3 runs (54 to 59 atoms): 14 to 130 s each on 16 vCPUs (AMD EPYC, Intel Xeon).", "r²SCAN+rVV10 single point on a slab in our DFT code, with a search for lower electronic states, 2 runs (54 to 59 atoms): 87 to 105 s each on 16 vCPUs (AMD EPYC, Intel Xeon).", "optB88-vdW single point on a slab in our DFT code, with a search for lower electronic states, 2 runs (54 to 59 atoms): 19 to 27 s each on 16 vCPUs (AMD EPYC).", "RPBE single point on a slab in our DFT code, with a search for lower electronic states, 2 runs (54 to 59 atoms): 16 to 89 s each on 16 vCPUs (AMD EPYC, Intel Xeon).", "searches for saddles and their ends with a learned potential, and not DFT (59 atoms): 32 s on one shared H100.", "rev-vdW-DF2 force constants of an adsorbate by finite differences in our DFT code (59 atoms): 457 s on 16 vCPUs (Intel Xeon)."]}